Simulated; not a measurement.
{"material": "amorphous Ti₄₅Ge₃₂Nb₂₃ oxide", "family": "optical oxide films and glasses", "design": {"base": "Ti", "second": "Ge", "second_percent": 32, "third": "Nb", "third_percent": 23, "fourth": null, "fourth_percent": 0}, "nominal_atomic_percent": {"Ge": 10.27, "Nb": 7.38, "O": 67.9, "Ti": 14.45}, "method": "One cell of this glass, which learned potentials quenched from the melt and DFT then relaxed. One cell's values scatter about the glass's. Springs kept the hot anions from pairing. So fast a quench leaves more disorder than a real glass has, and the composition may really crystallise or unmix. VASP then calculated the cells in r²SCAN+rVV10 at one k-point, without spin. A cell counts as relaxed if no force is over 0.15 eV/Å. A learned potential proposes how the ions follow a strain or a field, and directions in which it slides are pinned. That can leave one cell's modulus a fifth too high. The moduli are Voigt's averages, an upper bound. Neighbours are counted within 1.32 times the cation's usual distance to its three nearest anions, and their means are over the cations. The mean bond length averages each kind of bond's median. The formation energy is from the elements' crystals and molecules, whose runs had their own cutoff and k-meshes, with no correction. The electrons' responses are plain r²SCAN's. The spectrum is of independent electrons on a finer mesh, with the empty bands raised by HSE06's shift. Tauc's line is fitted where α is 30,000 to 200,000 per cm, and no gap is given where it ends well below the cells' lowest transitions. The index is at 633 nm, from ε∞ in a finite field, with that spectrum's dispersion.", "check_against_measurements": {"summary": "Against measurements on dense films and bulk glasses of oxides and oxynitrides, this method's mean error, and its root-mean-square error in a change, were: density 1% low and 5% (45 cases); Young's modulus 18% low and 21% (29 cases); index 1% high and 3% (34 cases); dielectric constant κ 3% low and 37% (76 cases); Tauc gap 13% low and 23% (31 cases, and 1 with no value). Over amorphous materials of all sorts, they were 1% high and 2% for 50 bond lengths, and 1% high and 13% for 53 coordination numbers. No formation energy or thermal conductivity was compared.", "properties": {"density": {"bar": "met", "least_change_taken_as_resolved": "12%"}, "Young's modulus": {"bar": "missed, with an error in a change of 21% (23% among films), against a bar of 11% and 64% for predicting no change", "least_change_taken_as_resolved": "26%"}, "refractive index": {"bar": "missed, with an error in a change of 4.1% among films, against a bar of 3.5% and 19% for predicting no change", "least_change_taken_as_resolved": "7%"}, "dielectric constant κ": {"bar": "missed, with an error in a change of 37% (45% among films), against a bar of 15% and 90% for predicting no change", "least_change_taken_as_resolved": "57%"}, "Tauc gap": {"bar": "missed, with an error in a change of 23%, against a bar of 9% and 39% for predicting no change", "least_change_taken_as_resolved": "26%"}, "mean bond length": {"bar": "missed, with an error in a change of 2.7% among films, against a bar of 2% and 22% for predicting no change", "least_change_taken_as_resolved": "4%"}, "mean coordination number": {"bar": "missed, with an error in a change of 13% (15% among films), against a bar of 10% and 69% for predicting no change", "least_change_taken_as_resolved": "17%"}}}, "atoms_in_the_cell": {"Ge": 10, "Nb": 8, "O": 68, "Ti": 14}, "density_g_per_cm3": 4.109, "youngs_modulus_gpa": 88.841, "mean_coordination": 5.125, "mean_bond_length_angstrom": 1.89, "formation_energy_ev_per_atom": -2.694, "static_dielectric_constant": 15.665, "refractive_index": 2.114, "tauc_gap_ev": 4.314, "bulk_modulus_gpa": 65.119, "shear_modulus_gpa": 34.905, "electronic_dielectric_constant": 4.258, "hse06_gap_between_levels_at_gamma_ev": 4.382, "failures": [], "structure_from_the_learned_potential": {"cubic_cell_side_angstrom": 10.918, "positions_angstrom": {"Ge": [[3.957, 7.859, 9.316], [3.623, 6.56, 6.051], [10.774, 6.698, 8.988], [6.259, 4.052, 1.686], [6.736, 0.945, 2.683], [7.813, 10.363, 0.178], [5.271, 4.531, 4.71], [3.077, 4.054, 1.083], [0.073, 2.181, 8.773], [9.801, 4.581, 4.174]], "Nb": [[3.528, 0.593, 1.16], [8.463, 7.301, 6.112], [4.716, 10.402, 4.858], [6.628, 10.91, 7.929], [10.637, 1.331, 4.113], [2.636, 4.743, 8.59], [1.642, 6.601, 3.122], [8.601, 4.399, 9.758]], "O": [[2.909, 0.095, 3.133], [7.041, 6.882, 7.223], [6.999, 2.444, 1.582], [3.122, 5.054, 6.735], [7.346, 1.5, 7.249], [2.754, 2.483, 1.851], [9.192, 0.474, 0.521], [2.985, 9.545, 5.304], [10.692, 9.371, 0.79], [4.955, 1.301, 2.543], [1.676, 2.834, 8.307], [7.983, 8.657, 10.65], [4.57, 10.029, 0.856], [9.539, 8.921, 5.808], [7.374, 8.239, 4.918], [6.917, 0.186, 9.796], [4.793, 4.099, 0.788], [3.776, 6.109, 9.175], [0.867, 7.896, 9.758], [1.926, 10.496, 0.694], [4.175, 1.246, 5.139], [0.373, 5.376, 3.729], [2.738, 5.406, 2.164], [0.417, 8.239, 3.669], [3.826, 3.759, 4.132], [1.465, 2.152, 4.316], [0.468, 1.48, 10.34], [10.028, 3.018, 4.878], [4.969, 9.099, 3.446], [7.587, 6.33, 9.768], [3.65, 7.836, 7.231], [9.342, 0.385, 5.297], [2.294, 4.267, 10.488], [5.456, 10.025, 6.515], [5.89, 7.332, 1.41], [3.371, 7.835, 0.167], [9.496, 7.248, 7.927], [0.699, 7.132, 1.408], [0.376, 10.79, 2.863], [7.372, 4.987, 0.727], [2.495, 6.87, 4.754], [10.75, 2.033, 2.098], [9.995, 5.675, 10.171], [5.057, 1.195, 8.135], [8.52, 1.382, 3.108], [6.894, 10.466, 1.634], [5.648, 8.333, 9.211], [8.839, 7.08, 1.897], [0.845, 9.163, 7.28], [8.987, 3.067, 10.917], [5.979, 3.655, 6.037], [6.656, 0.066, 4.293], [2.628, 8.41, 2.505], [2.592, 0.453, 7.528], [6.356, 4.578, 3.341], [7.855, 9.455, 7.808], [5.094, 6.207, 5.165], [9.043, 4.207, 2.653], [3.1, 9.362, 9.05], [9.83, 3.492, 8.556], [3.558, 1.409, 10.407], [1.022, 5.664, 8.2], [4.182, 3.393, 8.354], [10.477, 0.82, 7.799], [7.041, 3.827, 8.77], [8.982, 5.731, 5.209], [8.958, 9.486, 3.031], [0.798, 10.842, 5.235]], "Ti": [[2.577, 9.565, 7.283], [4.494, 8.471, 1.822], [5.968, 2.906, 7.664], [8.258, 9.849, 4.566], [1.562, 8.47, 0.389], [0.093, 0.429, 0.887], [7.493, 6.919, 0.715], [1.692, 9.761, 3.816], [3.307, 1.695, 8.615], [10.133, 8.316, 2.188], [9.03, 2.627, 1.791], [10.557, 10.38, 6.595], [7.332, 7.852, 8.79], [3.174, 2.098, 3.808]]}}, "structure_relaxed_by_dft": {"cubic_cell_side_angstrom": 10.926, "positions_angstrom": {"Ge": [[3.922, 7.893, 9.284], [3.657, 6.602, 6.038], [10.783, 6.702, 9.023], [6.286, 4.044, 1.708], [6.842, 0.891, 2.723], [7.804, 10.357, 0.115], [5.277, 4.55, 4.717], [3.111, 4.055, 1.063], [0.062, 2.176, 8.77], [9.827, 4.563, 4.208]], "Nb": [[3.512, 0.568, 1.172], [8.484, 7.251, 6.179], [4.695, 10.6, 4.653], [6.545, 10.888, 7.83], [10.587, 1.294, 4.12], [2.614, 4.748, 8.562], [1.649, 6.588, 3.124], [8.581, 4.398, 9.773]], "O": [[2.905, 0.155, 3.17], [7.066, 6.798, 7.274], [6.99, 2.413, 1.63], [3.128, 5.097, 6.727], [7.284, 1.473, 7.171], [2.862, 2.483, 1.881], [9.205, 0.438, 0.473], [3.017, 9.596, 5.232], [10.717, 9.374, 0.817], [5.033, 1.079, 2.815], [1.653, 2.853, 8.297], [8.007, 8.635, 10.629], [4.595, 10.053, 0.835], [9.58, 8.876, 5.864], [7.403, 8.164, 4.96], [6.93, 0.136, 9.718], [4.834, 4.123, 0.784], [3.691, 6.143, 9.188], [0.89, 7.901, 9.773], [1.94, 10.52, 0.71], [4.039, 1.354, 5.227], [0.391, 5.375, 3.769], [2.737, 5.417, 2.128], [0.421, 8.243, 3.693], [3.805, 3.844, 4.116], [1.386, 2.197, 4.31], [0.483, 1.474, 10.338], [9.986, 2.986, 4.899], [4.941, 9.145, 3.372], [7.584, 6.308, 9.785], [3.696, 7.875, 7.22], [9.351, 0.342, 5.334], [2.311, 4.223, 10.479], [5.327, 10.169, 6.42], [5.901, 7.329, 1.375], [3.357, 7.894, 0.139], [9.494, 7.293, 7.998], [0.678, 7.128, 1.43], [0.364, 10.795, 2.86], [7.416, 4.967, 0.744], [2.548, 6.915, 4.719], [10.756, 2.038, 2.068], [10.0, 5.657, 10.195], [5.05, 1.205, 8.216], [8.595, 1.374, 3.11], [6.947, 10.457, 1.615], [5.636, 8.304, 9.231], [8.855, 7.097, 1.908], [0.952, 9.173, 7.23], [8.966, 3.037, 10.923], [5.959, 3.661, 6.05], [6.733, 0.015, 4.351], [2.6, 8.434, 2.463], [2.582, 0.516, 7.508], [6.389, 4.57, 3.362], [7.744, 9.394, 7.703], [5.138, 6.235, 5.167], [9.08, 4.232, 2.666], [3.153, 9.446, 9.004], [9.804, 3.473, 8.569], [3.575, 1.448, 10.462], [0.993, 5.664, 8.192], [4.153, 3.395, 8.334], [10.49, 0.778, 7.828], [7.024, 3.808, 8.786], [9.019, 5.691, 5.274], [8.963, 9.499, 3.095], [0.792, 10.858, 5.223]], "Ti": [[2.677, 9.651, 7.217], [4.498, 8.469, 1.774], [5.954, 2.894, 7.669], [8.269, 9.781, 4.658], [1.54, 8.458, 0.433], [0.07, 0.443, 0.881], [7.515, 6.906, 0.713], [1.695, 9.756, 3.826], [3.298, 1.707, 8.65], [10.122, 8.348, 2.228], [9.05, 2.671, 1.777], [10.603, 10.345, 6.618], [7.316, 7.851, 8.808], [3.095, 2.182, 3.876]]}}, "run_times": ["melt and quench on the learned potential PET-MAD-S 1.6 (with VASP's single points, to correct its pressure), 6 runs (99 to 103 atoms): 8,235 to 9,207 s each on 4 vCPUs (AMD EPYC).", "r²SCAN+rVV10 relaxation in VASP, 6 runs (99 to 103 atoms): 920 to 2,580 s each on 16 vCPUs (AMD EPYC).", "r²SCAN response to a field in VASP, 4 runs (99 to 103 atoms): 2,507 to 3,338 s each on 16 vCPUs (AMD EPYC).", "r²SCAN+rVV10 force constants in VASP, 4 runs (99 to 103 atoms): 1,144 to 1,951 s each on 16 vCPUs (AMD EPYC, Intel Xeon).", "r²SCAN+rVV10 elastic constants in VASP, 6 runs (99 to 103 atoms): 2,133 to 2,699 s each on 16 vCPUs (AMD EPYC, Intel Xeon).", "HSE06 levels in VASP, 4 runs (99 to 103 atoms): 260 to 762 s each on 16 vCPUs (AMD EPYC, Intel Xeon).", "r²SCAN optical spectrum in VASP, 4 runs (99 to 103 atoms): 501 to 1,717 s each on 16 vCPUs (AMD EPYC)."]}